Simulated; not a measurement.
{"formula": "Y2PdZn5", "space_group": "Cmcm", "property": "plasma frequency and Fermi velocity", "method": {"name": "r²SCAN", "program": "The DFT code and BoltzTraP2 26.3.1", "known_error": "In our tests on 28 metals, its plasma frequencies missed the measured ones by 13% in the median and were mostly too high, most of all in the magnets Fe and FeSn, at 1.7 and 2.6 times the measured."}, "notes": ["BoltzTraP2 interpolated the bands from 918 irreducible k-points. The sums over the Fermi surface are at 300 K, without spin–orbit coupling. The plasma frequency is Drude's, unscreened. All electrons are taken to have one mean free path λ, which isn't calculated. Correlations that make electrons heavier are left out."], "values": {"plasma_frequency_eV": 3.81, "rms_fermi_velocity_1e5_m_per_s": 4.93, "resistivity_times_mean_free_path_1e-16_ohm_m2": 17.5, "lowest_plasma_frequency_eV": 2.58, "highest_plasma_frequency_eV": 4.91, "resistivity_times_mean_free_path_along_best_axis_1e-16_ohm_m2": 10.8, "resistivity_times_mean_free_path_along_worst_axis_1e-16_ohm_m2": 35.8}, "structure": {"cell": {"a": 4.156, "b": 15.981, "c": 8.905}, "sites": [["Y", "4a", 0, 0, 0], ["Y", "4c", 0, 0.1902, 0.25], ["Pd", "4c", 0, 0.5518, 0.25], ["Zn", "4c", 0, 0.3943, 0.25], ["Zn", "8f", 0, 0.1909, 0.6087], ["Zn", "8f", 0, 0.3507, 0.5202]], "relaxed_in": "r²SCAN", "starting_structure": "a calculated one from the Alexandria database"}, "ground_state": {"method": "r²SCAN", "program": "dft", "energy_above_hull_meV_per_atom": 40, "magnetic_order": "none"}, "notes_on_the_results": {"notes": ["The plasma frequency is 4.91 eV along a, 3.59 along c and 2.58 along b, with a root mean square of 3.81. On their own k-mesh, these sums have 0.42 states per eV and atom at the Fermi level.", "The resistivity times λ is 10.8 × 10⁻¹⁶ Ω m² along a, 19.5 along c and 35.8 along b, with a harmonic mean of 17.5."]}, "run_times": {"this_property": ["r²SCAN single point with band energies, 7 runs (16 atoms, 160 k-points): from 25 s (bands at 64 k-points) to 1.7 min (bands at 918 k-points) on 16 vCPUs (Intel Xeon), summing to 7.9 min.", "BoltzTraP2, band interpolation and Boltzmann transport, 4 runs (16 atoms, 11 bands): from 4 s (64 irreducible k-points) to 9 s (918 irreducible k-points) on 4 vCPUs (AMD EPYC), summing to 22 s.", "Together these used 2.1 vCPU-hours."]}}